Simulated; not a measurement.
{"formula": "SrLaPt2Ga2", "space_group": "P-3m1", "property": "optical response and colour of a metal", "method": {"name": "r²SCAN", "program": "dft", "known_error": "In our tests on 21 metals, its reflectance near 633 nm missed the measured one by 4 percentage points in the median, but by 19 to 28 in copper, TiN and AuAl₂, and in an earlier test by 38 in VN."}, "notes": ["The spectrum is that of independent particles, without local fields or spin–orbit coupling. The free electrons' damping isn't calculated, but taken as 0.1 eV. The transitions between bands are smeared by 0.1 eV, and their lifetimes, which would smooth peaks and dips, are left out.", "A reflectance is a flat surface's at normal incidence, and the colour is that of its mirror reflection in daylight. They and ε are means over polarisations. The film is free-standing and has that mean ε, and the sunlight is AM1.5G. The sphere is far smaller than the wavelength, and a value for a range is a mean over photon energy. The dip is the lowest clear local minimum from 390 to 750 nm, and its place is only rough.", "r²SCAN misplaces the f levels of La, so the transitions from or to them are unreliable.", "The lowest plasmon is taken as the first energy at which ε₁ rises through zero with an ε₂ under 2, or under 5 if that zero is sharp. The strongest peak of energy loss can lie far higher. Over 8 eV ε₁ often grazes zero, so the plasmon can be many eV wide, and another zero could have counted. Its energy hasn't been tested against measurement."], "values": {"unscreened_plasma_energy_of_free_electrons_eV": 4.66, "least_unscreened_plasma_energy_over_polarisations_eV": 3.49, "polarisation_of_plasmon_and_onset": "across c", "lowest_plasmon_eV": 12.28, "interband_onset_eV": null, "reflectance_percent": {"450 nm": 38, "550 nm": 50, "633 nm": 57, "650 nm": 60}, "permittivity_at_633_nm": {"ε1": -6.2, "ε2": 7.1}, "dip_in_reflectance": {"wavelength_nm": 420, "reflectance_percent": 32}, "interband_ε2": {"0.5 eV": 56, "0.75 eV": 52, "1 eV": 35, "1.25 eV": 21, "1.5 eV": 15, "2 eV": 7.0, "3 eV": 6.5, "5 eV": 4.7}, "plasmonic_quality_−ε1/ε2_at_633_nm": 0.88, "colour_CIELAB": {"L*": 76, "a*": 0, "b*": 14, "C*": 14}, "sunlight_absorbed_by_an_opaque_piece_percent": 38, "daylight_through_a_10_nm_film_percent": 49, "width_of_hyperbolic_range_eV": 0.0, "absorption_of_a_small_sphere_in_water_um2_per_um3": {"400 to 700 nm": 28, "700 to 1350 nm": 7.0}, "mean_interband_ε2_from_800_to_2500_nm": 35}, "structure": {"cell": {"a": 4.394, "c": 8.439}, "sites": [["Sr", "1a", 0, 0, 0], ["La", "1b", 0, 0, 0.5], ["Pt", "2d", "1/3", "2/3", 0.2697], ["Ga", "2d", "1/3", "2/3", 0.7438]], "relaxed_in": "r²SCAN", "starting_structure": "a calculated one from the Alexandria database"}, "ground_state": {"method": "r²SCAN", "program": "dft", "energy_above_hull_meV_per_atom": 19, "magnetic_order": "none"}, "notes_on_the_results": {"notes": ["The free electrons' plasma energy is 4.66 eV (5.1 across c and 3.5 along c). The plasmon is given for light polarised across c, where the crystal conducts best. That polarisation's ε₁ first rises through zero at 2.96 eV, but with an ε₂ of 5.8 that is too damped to count as a plasmon. The lowest zero that is sharp, or has little loss, is the plasmon at 12.28 eV.", "Up to 8 eV, the mean ε₂ of the transitions between bands has a local peak of 9.8 at 3.4 eV. For light polarised across c, the ε₂ of the transitions between bands is already over 1 at 0.3 eV, the lowest energy that is looked at, so no onset is given. A clear window, in which it stays under 1 just above the plasmon, is looked for only where the plasmon lies under 5 eV.", "At 633 nm, by axis, ε is −9.9 + 7.9i across c and 1.1 + 5.5i along c. Depending on the polarisation, it reflects 71% across c and 29% along c, a contrast of 42 points.", "Between 0.5 and 5 eV, a small sphere of it in water absorbs with its most prominent peak at 2.76 eV, where its cross-section for each volume is 39 μm² per μm³ and ε is −2.3 + 5.6i for the polarisation that absorbs most. By 5 eV that cross-section has risen further, to 77. The sphere's plasmon needs ε₁ near −3.5 and a small ε₂.", "From 5.88 eV to 8 eV, the highest that is looked at, ε₁ is negative for one polarisation and positive for another, and that is the widest of several such stretches. But to count as hyperbolic it has to be larger in size than ε₂ in both, and no such range is 0.05 eV wide. Within that stretch it comes nearest at 6.56 eV, where ε is −1.7 + 4.3i across c and 1.8 + 2.8i along c."]}, "run_times": {"this_property": ["r²SCAN single point with independent-particle optics (6 atoms, 500 k-points, 110 bands, k·p interpolation between the k-points): 63 s on 4 vCPUs (AMD EPYC)."]}}